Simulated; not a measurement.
{"material": "amorphous Si₇₇Al₂₃ oxynitride with 40% N", "family": "silicate, aluminate and oxynitride glasses", "design": {"Al": 23, "Mg": 0, "Sr": 0, "La": 0, "Y": 0, "Sc": 0, "Ta": 0, "Ti": 0, "nitrogen": 40}, "nominal_atomic_percent": {"Si": 29.95, "Al": 8.95, "O": 36.66, "N": 24.44}, "method": "A learned potential (a NEP fitted to r²SCAN) cooled 16 melts of about 401 atoms from 4090 K at 7 K/ps in LAMMPS. Anions were kept from pairing in the melts, and any percentage of N in the name is of the anions. The densities and neighbours are the potential's, at 300 K, over the 16 that stayed amorphous. The mean coordination counts the anions around a cation, which lie within 2.4 Å of Al and 2.1 Å of Si, or 0.1 Å more for nitrogen. The neighbours are counted in the same way. The rest are means over small cells, which the potential quenched faster. r²SCAN in the DFT code relaxed the atoms without spin, in a cell whose volume the potential had set, and HSE06 was run on the result. A gap lies between a cell's highest filled and lowest empty levels at Γ, so tail and defect states count. The formation energy is from the elements' crystals and O₂ and N₂ molecules, with no correction. The quench is many orders of magnitude faster than any real melt's, and the glass has no hydrogen or pores, so a deposited film may be denser or lighter. This composition may crystallise, unmix or lose nitrogen when it is really melted.", "check_against_measurements": {"summary": "This method's density was compared with 56 measurements on bulk silicate, aluminate and oxynitride glasses, of which 23 were new after the potential's last refit. It was 4% low on average and 11% low at worst, in the only glass with Ta, and a change between two glasses was off by 3.7% (root mean square). Only one glass had Ti, and every one with nitrogen also had Mg, Sr, Sc, Y or La. The number density is the same quantity over the known mean mass, so it has the same errors. No deposited film was compared, and nor was any gap, formation energy or coordination number.", "properties": {"density": {"bar": "met", "least_change_taken_as_resolved": "8%"}, "number density": {"bar": "met", "least_change_taken_as_resolved": "8%"}}}, "density_g_per_cm3": {"mean": 2.715, "standard_error": 0.012}, "atoms_per_nm3": {"mean": 81.296, "standard_error": 0.365}, "mean_coordination": {"mean": 4.042, "standard_error": 0.006}, "formation_energy_ev_per_atom": {"mean": -2.104, "standard_error": 0.009}, "r2scan_gap_ev": {"mean": 3.61, "standard_error": 0.156}, "hse06_gap_ev": {"mean": 4.57, "standard_error": 0.165}, "each_glass_density_g_per_cm3": [2.686, 2.621, 2.73, 2.756, 2.737, 2.674, 2.659, 2.729, 2.65, 2.758, 2.749, 2.793, 2.711, 2.759, 2.678, 2.757], "neighbours": {"Al": {"O": {"number": 2.568, "distance_angstrom": 1.831}, "N": {"number": 1.615, "distance_angstrom": 1.899}}, "Si": {"O": {"number": 1.979, "distance_angstrom": 1.646}, "N": {"number": 2.02, "distance_angstrom": 1.736}}}, "small_cells": {"asked": 6, "relaxed": 6, "with_hse06": 6, "whose_relaxation_ended_early": 0, "with_crystalline_order": 0}, "run_times": ["a learned potential's quench at 7 K/ps in LAMMPS, 4 melts to a run, 4 runs (401 atoms): 4,968 to 5,051 s each on 4 vCPUs (AMD EPYC).", "a learned potential's quench of 6 small cells in LAMMPS (77 atoms): 232 s on 4 vCPUs (AMD EPYC).", "r²SCAN relaxation, 6 runs (77 to 80 atoms): 21 to 58 s each on 16 vCPUs (AMD EPYC, Intel Xeon).", "r²SCAN single point, 6 runs (77 to 80 atoms): 4 to 18 s each on 16 vCPUs (AMD EPYC, Intel Xeon).", "HSE06 single point, 6 runs (77 to 80 atoms): 36 to 91 s each on 16 vCPUs (AMD EPYC, Intel Xeon)."]}